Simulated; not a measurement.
{"formula": "Y5Al3C4", "space_group": "P4/mbm", "property": "shifts of the vibrations at Γ with pressure", "method": {"name": "harmonic modes at Γ, from force constants by perturbation theory in r²SCAN, in cells with 2% less and more volume, with the shape and atoms relaxed", "program": "The DFT code, with our own scripts for the modes and their slopes", "known_error": "In our only test on a metal, Sb, the slope was nearly twice the measured one, while in 14 insulators without moments, half of 62 measured slopes, all under 10 cm⁻¹ per GPa, were met within 0.4."}, "notes": ["A Grüneisen parameter is −d ln ν/d ln V, and a slope is that times the frequency over the bulk modulus, both at zero pressure and 0 K.", "In our tests, two codes' Grüneisen parameters differed by up to 0.15 for lines above 170 cm⁻¹, and mostly by up to 0.4 for those from 90 to 150, and none under 90 was compared. For a line near 90 cm⁻¹ that pressure softens fast, they were −5.9 and −4.4.", "In our tests on 20 non-magnetic metals in r²SCAN, 1.5 times the k-points along each axis changed the highest line's Grüneisen parameter by 3% or less in 18, and by 10 and 14% in the other two.", "The k-points can move a metal's low modes far: in our tests a denser mesh raised one by half in one metal, and made a large imaginary one real in another."], "caution": "Some of these results are doubtful; see the notes after them.", "values": {"highest_mode_slope_cm-1_per_GPa": 8.9, "highest_mode_gruneisen_parameter": 1.66, "least_gruneisen_parameter_of_modes_from_50_cm-1": -0.1, "modes": [{"frequency_cm-1": 69, "symmetry": "B1g", "allowed_in": "Raman", "gruneisen_parameter": -0.1, "slope_cm-1_per_GPa": -0.1, "kinetic_energy_and_motion": "Y 67%, Al 28%"}, {"frequency_cm-1": 85, "symmetry": "B1u", "allowed_in": "neither Raman nor infrared", "gruneisen_parameter": 1.8, "slope_cm-1_per_GPa": 1.4, "kinetic_energy_and_motion": "Y 98%"}, {"frequency_cm-1": 94, "symmetry": "Eu", "allowed_in": "infrared", "gruneisen_parameter": 1.8, "slope_cm-1_per_GPa": 1.6, "kinetic_energy_and_motion": "Y 86%"}, {"frequency_cm-1": 110, "symmetry": "Eg", "allowed_in": "Raman", "gruneisen_parameter": 1.1, "slope_cm-1_per_GPa": 1.1, "kinetic_energy_and_motion": "Y 88%"}, {"frequency_cm-1": 119, "symmetry": "Eu", "allowed_in": "infrared", "gruneisen_parameter": 1.7, "slope_cm-1_per_GPa": 1.9, "kinetic_energy_and_motion": "Y 90%"}, {"frequency_cm-1": 119, "symmetry": "A2g", "allowed_in": "neither Raman nor infrared", "gruneisen_parameter": 0.9, "slope_cm-1_per_GPa": 1.0, "kinetic_energy_and_motion": "Y 96%"}, {"frequency_cm-1": 126, "symmetry": "A1g", "allowed_in": "Raman", "gruneisen_parameter": 1.9, "slope_cm-1_per_GPa": 2.2, "kinetic_energy_and_motion": "Y 82%"}, {"frequency_cm-1": 127, "symmetry": "A2u", "allowed_in": "infrared", "gruneisen_parameter": 1.3, "slope_cm-1_per_GPa": 1.5, "kinetic_energy_and_motion": "Y 94%"}, {"frequency_cm-1": 139, "symmetry": "A1u", "allowed_in": "neither Raman nor infrared", "gruneisen_parameter": 1.2, "slope_cm-1_per_GPa": 1.6, "kinetic_energy_and_motion": "Y 90%"}, {"frequency_cm-1": 142, "symmetry": "B1u", "allowed_in": "neither Raman nor infrared", "gruneisen_parameter": 0.8, "slope_cm-1_per_GPa": 1.1, "kinetic_energy_and_motion": "Y 98%"}, {"frequency_cm-1": 144, "symmetry": "B1g", "allowed_in": "Raman", "gruneisen_parameter": 0.9, "slope_cm-1_per_GPa": 1.1, "kinetic_energy_and_motion": "Y 96%"}, {"frequency_cm-1": 148, "symmetry": "Eg", "allowed_in": "Raman", "gruneisen_parameter": 1.6, "slope_cm-1_per_GPa": 2.1, "kinetic_energy_and_motion": "Y 96%"}, {"frequency_cm-1": 150, "symmetry": "B2u", "allowed_in": "neither Raman nor infrared", "gruneisen_parameter": 1.3, "slope_cm-1_per_GPa": 1.9, "kinetic_energy_and_motion": "Y 100%"}, {"frequency_cm-1": 154, "symmetry": "A2g", "allowed_in": "neither Raman nor infrared", "gruneisen_parameter": 1.4, "slope_cm-1_per_GPa": 2.0, "kinetic_energy_and_motion": "Y 72%, Al 27%"}, {"frequency_cm-1": 163, "symmetry": "Eu", "allowed_in": "infrared", "gruneisen_parameter": 0.8, "slope_cm-1_per_GPa": 1.2, "kinetic_energy_and_motion": "Y 64%, Al 36%"}, {"frequency_cm-1": 172, "symmetry": "B2g", "allowed_in": "Raman", "gruneisen_parameter": 1.47, "slope_cm-1_per_GPa": 2.3, "kinetic_energy_and_motion": "Y 98%"}, {"frequency_cm-1": 182, "symmetry": "A2g", "allowed_in": "neither Raman nor infrared", "gruneisen_parameter": 0.95, "slope_cm-1_per_GPa": 1.6, "kinetic_energy_and_motion": "Al 72%, Y 28%"}, {"frequency_cm-1": 184, "symmetry": "Eu", "allowed_in": "infrared", "gruneisen_parameter": 0.95, "slope_cm-1_per_GPa": 1.6, "kinetic_energy_and_motion": "Y 84%"}, {"frequency_cm-1": 200, "symmetry": "Eu", "allowed_in": "infrared", "gruneisen_parameter": 1.52, "slope_cm-1_per_GPa": 2.8, "kinetic_energy_and_motion": "Y 56%, Al 42%"}, {"frequency_cm-1": 210, "symmetry": "B2g", "allowed_in": "Raman", "gruneisen_parameter": 1.08, "slope_cm-1_per_GPa": 2.1, "kinetic_energy_and_motion": "Y 97%"}, {"frequency_cm-1": 217, "symmetry": "B1u", "allowed_in": "neither Raman nor infrared", "gruneisen_parameter": 1.15, "slope_cm-1_per_GPa": 2.3, "kinetic_energy_and_motion": "Al 73%, C 26%"}, {"frequency_cm-1": 219, "symmetry": "Eu", "allowed_in": "infrared", "gruneisen_parameter": 0.91, "slope_cm-1_per_GPa": 1.9, "kinetic_energy_and_motion": "Al 59%, Y 35%"}, {"frequency_cm-1": 222, "symmetry": "A1g", "allowed_in": "Raman", "gruneisen_parameter": 1.46, "slope_cm-1_per_GPa": 3.0, "kinetic_energy_and_motion": "Y 80%"}, {"frequency_cm-1": 230, "symmetry": "B1g", "allowed_in": "Raman", "gruneisen_parameter": 1.24, "slope_cm-1_per_GPa": 2.7, "kinetic_energy_and_motion": "Al 67%, Y 32%"}, {"frequency_cm-1": 235, "symmetry": "Eg", "allowed_in": "Raman", "gruneisen_parameter": 1.16, "slope_cm-1_per_GPa": 2.5, "kinetic_energy_and_motion": "Al 67%, C 20%"}, {"frequency_cm-1": 236, "symmetry": "A2u", "allowed_in": "infrared", "gruneisen_parameter": 1.19, "slope_cm-1_per_GPa": 2.6, "kinetic_energy_and_motion": "Al 72%, C 18%"}, {"frequency_cm-1": 240, "symmetry": "Eu", "allowed_in": "infrared", "gruneisen_parameter": 1.76, "slope_cm-1_per_GPa": 3.9, "kinetic_energy_and_motion": "C 44%, Al 30%, Y 26%"}, {"frequency_cm-1": 248, "symmetry": "A1u", "allowed_in": "neither Raman nor infrared", "gruneisen_parameter": 1.99, "slope_cm-1_per_GPa": 4.6, "kinetic_energy_and_motion": "Al 90%"}, {"frequency_cm-1": 248, "symmetry": "A2u", "allowed_in": "infrared", "gruneisen_parameter": 1.94, "slope_cm-1_per_GPa": 4.5, "kinetic_energy_and_motion": "Al 83%, Y 16%"}, {"frequency_cm-1": 262, "symmetry": "Eu", "allowed_in": "infrared", "gruneisen_parameter": 1.59, "slope_cm-1_per_GPa": 3.9, "kinetic_energy_and_motion": "Al 77%, Y 23%"}, {"frequency_cm-1": 265, "symmetry": "A1g", "allowed_in": "Raman", "gruneisen_parameter": 1.26, "slope_cm-1_per_GPa": 3.1, "kinetic_energy_and_motion": "C 39%, Y 36%, Al 25%"}, {"frequency_cm-1": 278, "symmetry": "Eu", "allowed_in": "infrared", "gruneisen_parameter": 1.48, "slope_cm-1_per_GPa": 3.8, "kinetic_energy_and_motion": "Y 50%, Al 48%"}, {"frequency_cm-1": 288, "symmetry": "B2g", "allowed_in": "Raman", "gruneisen_parameter": 1.34, "slope_cm-1_per_GPa": 3.6, "kinetic_energy_and_motion": "Al 63%, C 35%"}, {"frequency_cm-1": 408, "symmetry": "A2g", "allowed_in": "neither Raman nor infrared", "gruneisen_parameter": 1.4, "slope_cm-1_per_GPa": 5.3, "kinetic_energy_and_motion": "C 97%"}, {"frequency_cm-1": 409, "symmetry": "B1g", "allowed_in": "Raman", "gruneisen_parameter": 1.21, "slope_cm-1_per_GPa": 4.6, "kinetic_energy_and_motion": "C 95%"}, {"frequency_cm-1": 426, "symmetry": "B1u", "allowed_in": "neither Raman nor infrared", "gruneisen_parameter": 1.04, "slope_cm-1_per_GPa": 4.1, "kinetic_energy_and_motion": "C 96%"}, {"frequency_cm-1": 429, "symmetry": "Eu", "allowed_in": "infrared", "gruneisen_parameter": 1.17, "slope_cm-1_per_GPa": 4.7, "kinetic_energy_and_motion": "C 89%"}, {"frequency_cm-1": 430, "symmetry": "A2u", "allowed_in": "infrared", "gruneisen_parameter": 1.03, "slope_cm-1_per_GPa": 4.1, "kinetic_energy_and_motion": "C 95%"}, {"frequency_cm-1": 430, "symmetry": "Eg", "allowed_in": "Raman", "gruneisen_parameter": 1.02, "slope_cm-1_per_GPa": 4.1, "kinetic_energy_and_motion": "C 96%"}, {"frequency_cm-1": 454, "symmetry": "Eu", "allowed_in": "infrared", "gruneisen_parameter": 1.12, "slope_cm-1_per_GPa": 4.7, "kinetic_energy_and_motion": "C 71%, Al 25%"}, {"frequency_cm-1": 456, "symmetry": "B2g", "allowed_in": "Raman", "gruneisen_parameter": 1.32, "slope_cm-1_per_GPa": 5.6, "kinetic_energy_and_motion": "C 80%, Al 17%"}, {"frequency_cm-1": 468, "symmetry": "A1g", "allowed_in": "Raman", "gruneisen_parameter": 1.46, "slope_cm-1_per_GPa": 6.4, "kinetic_energy_and_motion": "Al 52%, C 47%; stretches Al–C"}, {"frequency_cm-1": 495, "symmetry": "Eu", "allowed_in": "infrared", "gruneisen_parameter": 0.88, "slope_cm-1_per_GPa": 4.1, "kinetic_energy_and_motion": "C 95%"}, {"frequency_cm-1": 504, "symmetry": "A2g", "allowed_in": "neither Raman nor infrared", "gruneisen_parameter": 0.9, "slope_cm-1_per_GPa": 4.2, "kinetic_energy_and_motion": "C 98%"}, {"frequency_cm-1": 504, "symmetry": "B1g", "allowed_in": "Raman", "gruneisen_parameter": 0.89, "slope_cm-1_per_GPa": 4.2, "kinetic_energy_and_motion": "C 97%"}, {"frequency_cm-1": 530, "symmetry": "Eu", "allowed_in": "infrared", "gruneisen_parameter": 1.72, "slope_cm-1_per_GPa": 8.5, "kinetic_energy_and_motion": "C 75%, Al 25%; stretches Al–C"}, {"frequency_cm-1": 546, "symmetry": "B1u", "allowed_in": "neither Raman nor infrared", "gruneisen_parameter": 1.87, "slope_cm-1_per_GPa": 9.5, "kinetic_energy_and_motion": "C 75%, Al 25%; stretches Al–C"}, {"frequency_cm-1": 552, "symmetry": "A2u", "allowed_in": "infrared", "gruneisen_parameter": 1.86, "slope_cm-1_per_GPa": 9.6, "kinetic_energy_and_motion": "C 76%, Al 23%; stretches Al–C"}, {"frequency_cm-1": 554, "symmetry": "Eg", "allowed_in": "Raman", "gruneisen_parameter": 1.85, "slope_cm-1_per_GPa": 9.5, "kinetic_energy_and_motion": "C 77%, Al 23%; stretches Al–C"}, {"frequency_cm-1": 559, "symmetry": "A1g", "allowed_in": "Raman", "gruneisen_parameter": 1.6, "slope_cm-1_per_GPa": 8.3, "kinetic_energy_and_motion": "C 95%; stretches Al–C"}, {"frequency_cm-1": 579, "symmetry": "B2g", "allowed_in": "Raman", "gruneisen_parameter": 1.66, "slope_cm-1_per_GPa": 8.9, "kinetic_energy_and_motion": "C 81%, Al 19%; stretches Al–C"}], "bulk_modulus_GPa": 108, "percent_change_of_axes_for_1_percent_of_volume": {"a": 0.36, "c": 0.28}}, "structure": {"cell": {"a": 10.904, "c": 3.514}, "sites": [["Y", "2c", 0, 0.5, 0.5], ["Y", "8i", 0.0504, 0.2293, 0], ["Al", "2b", 0, 0, 0.5], ["Al", "4h", 0.2043, 0.7043, 0.5], ["C", "4g", 0.1329, 0.6329, 0], ["C", "4h", 0.3378, 0.8378, 0.5]], "relaxed_in": "r²SCAN", "starting_structure": "a calculated one from the Materials Project"}, "ground_state": {"method": "r²SCAN", "program": "dft", "energy_above_hull_meV_per_atom": 10, "magnetic_order": "none"}, "notes_on_the_results": {"notes": ["If it's really a metal, free electrons largely hide the infrared lines.", "A separate calculation of its harmonic spectrum, by frozen waves, found no imaginary mode at its own wavevectors."]}, "run_times": {"this_property": ["r²SCAN relaxation in a fixed cell, 5 runs (24 atoms, 224 k-points): from 11 s (1 step) to 36 s (4 steps) on 16 vCPUs (AMD EPYC), summing to 98 s.", "r²SCAN DFPT Γ-point phonons with their ground state, 3 runs (24 atoms, 224 k-points): 23 to 28 min each on 16 vCPUs (AMD EPYC), summing to 76 min.", "Together these used 21 vCPU-hours."]}}